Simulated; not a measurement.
{"formula": "UAl2Si", "space_group": "P4/mmm", "property": "plasma frequency and Fermi velocity", "method": {"name": "r²SCAN", "program": "The DFT code and BoltzTraP2 26.3.1", "known_error": "In our tests on 28 metals, its plasma frequencies missed the measured ones by 13% in the median and were mostly too high, most of all in the magnets Fe and FeSn, at 1.7 and 2.6 times the measured."}, "notes": ["BoltzTraP2 interpolated the bands from 5963 irreducible k-points. The sums over the Fermi surface are at 300 K, without spin–orbit coupling. The plasma frequency is Drude's, unscreened. All electrons are taken to have one mean free path λ, which isn't calculated. Correlations that make electrons heavier are left out.", "In reality an actinide's 5f bands are much changed by spin–orbit coupling and by correlation, which are left out, so these figures are only a rough guide wherever those bands reach the Fermi level.", "These are the figures of the magnetic order that is given, and can change much with that order.", "The remaining notes are on the crystal's structure and ground state.", "A partly filled 5f shell has several states in r²SCAN, and a calculation can end in one that is up to 0.1 eV per atom above the lowest, with another gap and another ranking of the magnetic orders. In our tests, r²SCAN's volumes for metals with moments on uranium ran from 4% too small to 7% too large.", "DFT can miss strong correlation in the 5f bands of uranium, so the real states at the Fermi level may be quite different.", "r²SCAN can give a metal moments that are too large, or that the real one lacks, and can choose the wrong order."], "caution": "The crystal's structure or ground state is in some doubt; see the notes after the results.", "values": {"plasma_frequency_eV": 4.8, "rms_fermi_velocity_1e5_m_per_s": 5.54, "resistivity_times_mean_free_path_1e-16_ohm_m2": 13.2, "lowest_plasma_frequency_eV": 4.35, "highest_plasma_frequency_eV": 5.01, "resistivity_times_mean_free_path_along_best_axis_1e-16_ohm_m2": 12.6, "resistivity_times_mean_free_path_along_worst_axis_1e-16_ohm_m2": 14.6}, "structure": {"cell": {"a": 4.121, "c": 4.304}, "sites": [["U", "1a", 0, 0, 0], ["Al", "2e", 0, 0.5, 0.5], ["Si", "1c", 0.5, 0.5, 0]], "relaxed_in": "r²SCAN", "starting_structure": "a calculated one from the Alexandria database"}, "ground_state": {"method": "r²SCAN", "program": "dft", "energy_above_hull_meV_per_atom": 0, "magnetic_order": "antiferromagnetic"}, "notes_on_the_results": {"notes": ["The plasma frequency is 5.01 eV in the ab plane and 4.35 along c, with a root mean square of 4.80. On their own k-mesh, these sums have 0.53 states per eV and atom at the Fermi level.", "The resistivity times λ is 12.6 × 10⁻¹⁶ Ω m² in the ab plane and 14.6 along c, with a harmonic mean of 13.2.", "The remaining notes are on the crystal's structure and ground state.", "The ground state's moments on uranium are the spins alone, without the orbital moments that spin–orbit coupling brings. The real moments on uranium, and their order, may be quite different, and in many such metals they vanish."]}, "run_times": {"this_property": ["r²SCAN single point with band energies, 16 runs (8 atoms, 600 k-points, spin-polarised): from 5 s (bands at 59 k-points) to 59 s (bands at 320 k-points) on 16 vCPUs, summing to 4.0 min.", "BoltzTraP2, band interpolation and Boltzmann transport, 5 runs (8 atoms, 12 bands): from 7 s (59 irreducible k-points) to 67 s (2,176 irreducible k-points) on 4 vCPUs (AMD EPYC), summing to 2.1 min.", "BoltzTraP2, band interpolation and Boltzmann transport (8 atoms, 12 bands, 5,963 irreducible k-points): 3.3 min on 32 vCPUs (AMD EPYC).", "Together these used 3.0 vCPU-hours."]}}